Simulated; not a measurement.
{"material": "amorphous Si₄₇C₃₀N₁₇H₆ at 2.497 g/cm³", "family": "covalent amorphous films", "design": {"base": "Si", "second": "H", "second_percent": 6, "third": "N", "third_percent": 17, "fourth": "C", "fourth_percent": 30, "packing": 94}, "nominal_atomic_percent": {"C": 30.0, "H": 6.0, "N": 17.0, "Si": 47.0}, "method": "One cell of this glass, which learned potentials quenched from the melt and DFT then relaxed. One cell's values scatter about the glass's. Springs hindered gas molecules from forming while it was hot, and where there is Si they also hinder any O from bonding to C or H. The density is an input. So fast a quench leaves far more dangling bonds than a real film has, and the composition may really crystallise or unmix. VASP then calculated the cells in r²SCAN+rVV10 at one k-point, without spin. A learned potential proposes how the ions follow a strain or a field, and directions in which it slides are pinned. That can leave one cell's modulus a fifth too high. The moduli are Voigt's averages, an upper bound. Neighbours are counted within 0.4 Å of the sum of their covalent radii but not across four-membered rings, and their means are over the atoms other than hydrogen. The mean bond length averages each kind of bond's median, and leaves out bonds to hydrogen. The formation energy is from the elements' crystals and molecules, with no correction. The electrons' responses are plain r²SCAN's. The spectrum is of independent electrons on a finer mesh, with the empty bands raised by HSE06's shift. The index is at 633 nm, from ε∞ in a finite field, with that spectrum's dispersion.", "check_against_measurements": {"summary": "Against measurements on deposited films, at their measured densities, this method's mean error, and its root-mean-square error in a change, were: Young's modulus 15% high and 31% (9 cases, and 4 with no value); index 31% high and 76% (10 cases, and 7 with no value); dielectric constant κ 4% low and 23% (13 cases, and 1 with no value). Over amorphous materials of all sorts, they were 1% high and 2% for 50 bond lengths, and 1% high and 13% for 53 coordination numbers. The index did no better than predicting no change. No formation energy or thermal conductivity was compared.", "properties": {"Young's modulus": {"bar": "missed, with an error in a change of 31%, against a bar of 22% and 143% for predicting no change", "least_change_taken_as_resolved": "37%"}, "dielectric constant κ": {"bar": "missed, with an error in a change of 23%, against a bar of 15% and 40% for predicting no change", "least_change_taken_as_resolved": "27%"}, "mean bond length": {"bar": "missed, with an error in a change of 2.7% among films, against a bar of 2% and 22% for predicting no change", "least_change_taken_as_resolved": "4%"}, "mean coordination number": {"bar": "missed, with an error in a change of 13% (15% among films), against a bar of 10% and 69% for predicting no change", "least_change_taken_as_resolved": "17%"}}, "failed": {"refractive index": "an error in a change of 76%, against a bar of 3.5% and 18% for predicting no change"}}, "atoms_in_the_cell": {"C": 31, "H": 6, "N": 18, "Si": 49}, "density_g_per_cm3": 2.497, "youngs_modulus_gpa": 188.317, "mean_coordination": 3.714, "mean_bond_length_angstrom": 1.882, "formation_energy_ev_per_atom": -0.126, "pressure_gpa": -4.244, "static_dielectric_constant": 9.985, "refractive_index": 2.659, "bulk_modulus_gpa": 108.741, "shear_modulus_gpa": 77.729, "electronic_dielectric_constant": 6.088, "hse06_gap_between_levels_at_gamma_ev": 1.572, "failures": [], "structure_from_the_learned_potential": {"cubic_cell_side_angstrom": 11.01, "positions_angstrom": {"C": [[9.099, 1.498, 6.94], [0.156, 8.407, 10.204], [3.892, 7.213, 6.158], [2.51, 10.151, 0.652], [3.843, 8.255, 2.885], [5.485, 0.904, 5.184], [8.289, 10.089, 5.512], [8.174, 1.981, 5.932], [6.056, 8.58, 4.15], [1.337, 5.907, 9.888], [0.574, 10.795, 6.12], [5.389, 3.086, 2.999], [1.273, 8.009, 4.612], [9.271, 9.983, 8.199], [4.739, 1.63, 0.039], [2.94, 4.381, 7.609], [4.917, 9.675, 7.017], [4.815, 0.345, 2.46], [1.963, 2.719, 9.642], [9.423, 6.348, 0.795], [3.203, 10.05, 4.805], [5.343, 8.041, 9.051], [3.433, 4.425, 0.81], [1.416, 6.883, 1.642], [7.099, 7.501, 6.796], [2.812, 0.963, 7.07], [8.035, 9.779, 2.375], [2.272, 8.914, 8.467], [1.556, 5.333, 5.134], [6.394, 7.383, 1.093], [9.618, 1.9, 9.683]], "H": [[9.72, 10.573, 10.805], [1.036, 1.045, 2.432], [8.994, 3.64, 0.72], [3.099, 1.861, 4.206], [0.668, 10.376, 3.425], [9.163, 5.909, 6.354]], "N": [[0.955, 0.021, 9.211], [3.514, 7.463, 0.203], [6.742, 0.482, 9.018], [5.501, 9.7, 0.318], [5.172, 5.663, 3.2], [4.58, 4.28, 5.666], [5.918, 5.102, 8.107], [0.23, 3.776, 7.652], [9.248, 6.013, 1.982], [4.841, 2.589, 8.301], [8.172, 8.633, 10.616], [8.62, 7.278, 4.272], [7.535, 1.535, 1.244], [7.62, 6.085, 9.519], [0.226, 7.054, 7.39], [8.445, 4.002, 7.737], [7.149, 4.933, 5.22], [7.043, 3.13, 9.995]], "Si": [[6.141, 9.852, 8.387], [7.31, 4.479, 8.925], [0.192, 6.845, 0.196], [9.776, 10.774, 6.528], [7.89, 9.19, 7.171], [4.316, 10.885, 0.728], [5.467, 7.333, 2.778], [7.12, 9.136, 0.934], [3.221, 5.351, 6.014], [3.082, 2.663, 0.193], [4.558, 1.624, 3.823], [1.515, 4.354, 8.791], [1.647, 10.598, 7.69], [3.104, 2.431, 8.149], [4.556, 4.459, 2.144], [0.593, 3.797, 5.87], [5.572, 8.194, 5.917], [4.186, 0.019, 6.081], [2.593, 5.978, 0.315], [0.527, 1.451, 10.09], [4.758, 4.095, 7.441], [1.314, 9.894, 4.651], [3.894, 8.377, 7.833], [9.697, 6.008, 3.598], [9.607, 9.37, 9.947], [8.482, 0.646, 8.62], [1.641, 0.9, 1.09], [0.935, 6.551, 3.449], [3.13, 8.169, 4.68], [5.827, 1.918, 9.546], [5.717, 4.487, 4.391], [7.859, 6.941, 10.958], [8.203, 3.797, 6.001], [2.688, 8.318, 1.483], [5.085, 8.038, 10.859], [7.914, 8.913, 4.026], [1.511, 1.478, 5.838], [7.994, 6.426, 5.635], [6.445, 6.741, 8.362], [0.999, 7.488, 8.79], [9.841, 3.7, 4.362], [9.753, 2.928, 8.066], [5.818, 1.775, 1.625], [7.28, 0.679, 4.983], [8.36, 2.533, 11.003], [7.932, 0.494, 2.629], [4.643, 9.848, 3.547], [1.596, 9.663, 10.078], [0.902, 6.866, 5.956]]}}, "structure_relaxed_by_dft": {"cubic_cell_side_angstrom": 11.01, "positions_angstrom": {"C": [[9.132, 1.517, 6.916], [0.141, 8.394, 10.222], [3.903, 7.213, 6.159], [2.486, 10.152, 0.667], [3.828, 8.237, 2.9], [5.484, 0.888, 5.169], [8.292, 10.099, 5.501], [8.198, 2.005, 5.906], [6.067, 8.562, 4.14], [1.315, 5.898, 9.905], [0.599, 10.822, 6.083], [5.371, 3.087, 3.005], [1.261, 8.028, 4.621], [9.292, 9.974, 8.175], [4.736, 1.636, 0.042], [2.956, 4.386, 7.618], [4.923, 9.672, 7.024], [4.794, 0.341, 2.463], [1.968, 2.713, 9.644], [9.396, 6.353, 0.804], [3.209, 10.06, 4.802], [5.338, 8.051, 9.044], [3.405, 4.413, 0.825], [1.419, 6.884, 1.659], [7.113, 7.519, 6.794], [2.829, 0.961, 7.099], [8.008, 9.786, 2.387], [2.264, 8.892, 8.457], [1.571, 5.35, 5.124], [6.387, 7.391, 1.074], [9.635, 1.89, 9.687]], "H": [[9.714, 10.598, 10.789], [0.991, 1.041, 2.422], [9.036, 3.64, 0.74], [3.068, 1.861, 4.231], [0.651, 10.391, 3.386], [9.142, 5.872, 6.407]], "N": [[0.968, 0.006, 9.202], [3.498, 7.474, 0.195], [6.768, 0.483, 9.019], [5.479, 9.701, 0.331], [5.177, 5.663, 3.197], [4.59, 4.279, 5.666], [5.939, 5.11, 8.1], [0.263, 3.736, 7.636], [9.069, 5.973, 1.977], [4.861, 2.604, 8.318], [8.154, 8.651, 10.599], [8.666, 7.274, 4.296], [7.529, 1.536, 1.247], [7.629, 6.102, 9.512], [0.205, 7.011, 7.397], [8.455, 3.991, 7.754], [7.165, 4.927, 5.209], [7.057, 3.145, 10.019]], "Si": [[6.144, 9.852, 8.409], [7.321, 4.491, 8.938], [0.165, 6.832, 0.232], [9.792, 10.788, 6.496], [7.89, 9.207, 7.169], [4.293, 10.89, 0.735], [5.465, 7.334, 2.763], [7.105, 9.146, 0.926], [3.236, 5.355, 6.012], [3.084, 2.663, 0.197], [4.54, 1.622, 3.814], [1.525, 4.361, 8.804], [1.662, 10.565, 7.683], [3.124, 2.447, 8.164], [4.526, 4.461, 2.157], [0.595, 3.812, 5.843], [5.584, 8.186, 5.909], [4.187, 0.006, 6.088], [2.583, 5.98, 0.328], [0.533, 1.442, 10.069], [4.775, 4.104, 7.445], [1.324, 9.903, 4.607], [3.89, 8.366, 7.814], [9.693, 6.002, 3.558], [9.605, 9.372, 9.947], [8.518, 0.646, 8.619], [1.626, 0.887, 1.092], [0.926, 6.544, 3.463], [3.127, 8.171, 4.696], [5.846, 1.928, 9.561], [5.728, 4.479, 4.38], [7.858, 6.951, 10.96], [8.234, 3.821, 6.009], [2.674, 8.323, 1.495], [5.077, 8.035, 10.856], [7.926, 8.901, 4.026], [1.518, 1.507, 5.918], [8.008, 6.428, 5.651], [6.458, 6.756, 8.359], [0.973, 7.469, 8.8], [9.858, 3.697, 4.326], [9.771, 2.92, 8.068], [5.808, 1.775, 1.625], [7.291, 0.688, 4.963], [8.378, 2.541, 0.008], [7.96, 0.507, 2.631], [4.651, 9.836, 3.552], [1.59, 9.636, 10.082], [0.895, 6.878, 5.961]]}}, "run_times": ["melt and quenches on learned NEPs in LAMMPS, and an anneal on PET-MAD-S 1.6, 6 runs (103 to 106 atoms): 2,442 to 6,122 s each on 4 vCPUs (AMD EPYC, Intel Xeon).", "r²SCAN+rVV10 relaxation in VASP, 5 runs (103 to 106 atoms): 275 to 820 s each on 16 vCPUs (AMD EPYC, Intel Xeon).", "r²SCAN response to a field in VASP, 3 runs (103 to 106 atoms): 947 to 2,334 s each on 16 vCPUs (AMD EPYC).", "r²SCAN+rVV10 force constants in VASP, 3 runs (103 to 106 atoms): 344 to 844 s each on 16 vCPUs (AMD EPYC, Intel Xeon).", "r²SCAN+rVV10 elastic constants in VASP, 5 runs (103 to 106 atoms): 440 to 876 s each on 16 vCPUs (AMD EPYC, Intel Xeon).", "HSE06 levels in VASP, 3 runs (103 to 106 atoms): 63 to 235 s each on 16 vCPUs (AMD EPYC, Intel Xeon).", "r²SCAN optical spectrum in VASP, 3 runs (103 to 106 atoms): 256 to 356 s each on 16 vCPUs (AMD EPYC).", "r²SCAN response to a field in VASP (again, by damped steps, as the Born charges had missed their sum rule), 2 runs (103 to 106 atoms): 1,884 to 3,935 s each on 16 vCPUs (AMD EPYC)."]}